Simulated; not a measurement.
{"formula": "Zr5TiPd4", "space_group": "P4/mmm", "property": "magnetic moments under pressure", "method": {"name": "r²SCAN, from cells of slightly less and more volume with the shape and atoms relaxed, at 0 K", "program": "dft", "known_error": "In our tests of r²SCAN on three strongly magnetic metals, the net moment's fall with pressure was within 12% of the measured one in two of them, but three times too small in YFe₂, and in 29 crystals whose d ln m/d ln V was 1 or more, another meta-GGA found no magnetic order in half, and typically differed by a factor of two in the rest."}, "caution": "Some of these results are doubtful; see the notes after them.", "values": {"log_moment_slope_with_log_volume": null, "hydrostatic_bulk_modulus_GPa": 129}, "structure": {"cell": {"a": 3.218, "c": 18.218}, "sites": [["Zr", "1a", 0, 0, 0], ["Zr", "2g", 0, 0, 0.1968], ["Zr", "2g", 0, 0, 0.3943], ["Ti", "1d", 0.5, 0.5, 0.5], ["Pd", "2h", 0.5, 0.5, 0.0921], ["Pd", "2h", 0.5, 0.5, 0.2988]], "relaxed_in": "r²SCAN", "starting_structure": "a calculated one from the Alexandria database"}, "ground_state": {"method": "r²SCAN", "program": "dft", "energy_above_hull_meV_per_atom": 85, "magnetic_order": "ferromagnetic", "kind_of_order_is_decided_in_this_method": false}, "notes_on_the_results": {"notes": ["With 2% less and more volume (steps of 0.02 in ln V), and the shape and atoms relaxed, in the same magnetic order, the pressure changes by +2.67 and −2.50 GPa, which is a bulk modulus of 129 GPa. Each 1% of volume changes a by 0.40% and c by 0.19%.", "The integral of the spin density's size, which is 0.12 μB per atom, changes by −0.51% when squeezed and by +2.54% when stretched. Those make no single slope, as where the spin state changes. The squeezed side alone gives a d ln m/d ln V of 0.25 and the stretched side 1.27, and neither counts as a result.", "The remaining notes are on the crystal's structure and ground state.", "The magnetic order is undecided, since the runs disagree on how the lowest states rank. DFT often gives a metal weak moments that the real one lacks, so this one's may not be real."]}, "run_times": {"this_property": ["r²SCAN relaxation in a fixed cell, 7 runs (10 atoms, 484 k-points, spin-polarised): from 18 s (1 step) to 72 s (4 steps) on 16 vCPUs, summing to 4.9 min."]}}